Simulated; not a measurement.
{"what": "Modifying a surface, as before an etch: OH replaced by Br, on GaN(0001), with OH on three in four of the top Ga atoms and H₂O on the rest", "coverage": "3 exchanges in the cell, which is 2.9 per nm², or 1/4 for each (1×1) cell of the unreconstructed face", "series": "The coverage changes, through 1, 3, 6 and 9 in the cell.", "method": "Plane-wave PAW DFT in our DFT code, with a smooth cutoff centred on 570 eV, a Γ-centred 2×2 mesh, a dipole correction, and Gaussian smearing of 0.02 eV, extrapolated to zero. Slabs and gases were relaxed in r²SCAN+rVV10. RPBE, rev-vdW-DF2 and HSE06 are single points on the r²SCAN+rVV10 structures and lattice, and of those only rev-vdW-DF2 has dispersion. The cell keeps the untreated lattice, so a modified layer can be strained. Energies have no zero-point, thermal or spin–orbit terms, and none is a barrier. Each slab's energy had a search for lower electronic states, spin-polarised ones included (a lighter one in HSE06). Each gas is the lowest of a few shapes, in each functional's own lowest spin, which needn't be the measured ground state.", "starting_surface": "Ga₄₈H₂₄N₄₈O₁₂, over 104.9 Å². The slab was cut from the bulk crystal, with 4 bilayers, and H on three in four of the back's N atoms, which fills its bands. The lowest 2 bilayers and those H are held. The top's arrangement is the lowest in DFT of several that annealing with the learned potential PET-MAD-S proposed. The slab is undoped, so the field of the crystal's spontaneous polarisation isn't screened by carriers.", "search": "Basin hopping with short anneals, on the learned potentials PET-MAD-XS and PET-MAD-S (1.6), which have no spin, tried 5,884 structures, with the added atoms on the surface, in its bonds and beneath it. The lowest structures at a neighbouring coverage (after a further search) and with other added elements were also tried here, first on a learned potential. The structure shown was missed by this coverage's own search, and found by a further search from a neighbouring coverage's lowest. The surface's own atoms could move, but none was added or lost beyond the exchange, which fixes only the net composition. A structure didn't count if a molecule had come off (but for a hydride that hydrogen bonds hold), if two like added atoms had bonded, if one lay among the held atoms, or if it stood over 6 Å above the starting top. DFT calculated 19 of them and relaxed 19, with PET-MAD-S choosing the optimiser's steps. The lowest in this cell needn't be the real surface's form, nor one that it can reach.", "known_errors": "This surface's values haven't been checked against measurements. On elemental metals, r²SCAN+rVV10 overbound 14 measured adatoms by a mean 12% of their bonds (0.41 eV), and RPBE erred by 5%. Against nine measured enthalpies of reactions among main-group gases, the bare electronic energies were off by a mean 2% (0.16 eV) in r²SCAN+rVV10, 8% in RPBE, 5% in rev-vdW-DF2 and 2% in HSE06. Against four of tungsten's fluorides, which also lack spin–orbit coupling, r²SCAN+rVV10 overbound by a mean 7% (0.9 eV). Removal energies haven't been checked against measurements, and aren't etch rates. They can jump by several eV between coverages, with how well the hole heals. Of about 1,600 whose remaining atoms another calculation also reached, a fifth were over 10% lower with the rest in its lowest known form. RPBE's removal energies can be far below the others'. In one test each on Si, TiN and HfO₂, relaxing the slabs in RPBE at its own volume raised them by 1, 5 and 19% (up to 0.65 eV), which closed under a fifth of that difference. A second search, twice as hard and from another seed, ended over 0.05 eV a cell above or below the first in 3 of 78 plain overlayers, and in 33 of 76 rebuilt layers. Those 33 differed by a median 3% of the mean reaction energy (0.04 eV), and four by over 10%. On the same structures and one k-point, VASP differed from our DFT code by a mean 0.7% in both 173 reaction energies (0.01 eV) and 100 removal energies (0.03 eV). Lower structures can still have been missed. A rebuilt layer's shift of levels depends on the structure that its search ended in, which all the methods share. In 76 such layers a second search moved it by a mean 22% (0.24 eV) in r²SCAN+rVV10, and by up to 2 eV, with a change of sign. It moved 78 plain overlayers' shifts by a mean 4%, and seven of those by 0.05 to 0.5 eV.", "lowest_structure_in_r²SCAN+rVV10": "Back bonds broken in the cell, besides those of the atoms that were exchanged: 3. Added atoms that lie beneath a neighbour: 0. Atoms other than H, N, O, S and halogens that lie over 1.2 Å from the starting places that they best match: 1 Ga (up to 5.7 Å; 1 lifted by over 1.5 Å, and at most 2.7). New bonds to the starting surface's terminal groups aren't counted, though those can take part. The starting surface had 2 H₂O more.", "reaction_energies_eV (negative is downhill)": [{"reaction": "OH(surface) + HBr(g) → Br(surface) + H₂O(g)", "mean_from_the_starting_surface": {"RPBE": -0.65, "HSE06": -0.72}, "methods_on_its_sign": "they agree", "mean_from_1_to_3_in_the_cell": {"RPBE": -0.73, "rev-vdW-DF2": -0.59, "HSE06": -0.73}}, {"reaction": "OH(surface) + 1/2 Br₂(g) → Br(surface) + 1/2 O₂(g) + 1/2 H₂(g)", "mean_from_the_starting_surface": {"r²SCAN+rVV10": 1.29, "RPBE": 1.23, "rev-vdW-DF2": 1.36, "HSE06": 1.35}, "methods_on_its_sign": "they agree"}], "the_modified_layer": {"about": "All in r²SCAN+rVV10, as means over each group. For the surface's own atoms, two numbers are the values before and after the modification. Bonds are judged by distance. A back bond joins two of the starting surface's atoms, other than H and terminal groups, and counts as broken once it's 25% longer or another atom has gone into it. ICOHP (more negative for a stronger covalent bond, and not a bond energy) and the bond order ICOBI come from our DFT code's own, still provisional projection, and compare only between bonds of the same elements. Bader's charges are left out where their basins are in doubt. Löwdin's depend on the projection, and show only trends.", "added_atoms": [{"atoms": "3 Br, bonded to 1 Ga", "height_over_those_Å": 2.32, "Bader_charge_e": -0.55, "Löwdin_charge_e": -0.21, "Br–Ga": {"length_Å": 2.324, "range_Å": [2.25, 2.38], "ICOHP_eV": -6.37, "ICOBI": 0.89}}], "lowest_and_highest_added_atom_over_the_starting_top_Å": [0.01, 2.54], "mean_distance_to_the_nearest_like_added_atom_Å": {"Br": 4.87}, "the_surface's_atoms": [{"atoms": "2 Ga, bonded to 1 Br of the added atoms", "rise_Å": 0.11, "Bader_charge_e": [1.73, 1.61], "change_of_Löwdin_charge_e": -0.19, "back_bonds_an_atom": {"before": 3.0, "kept": 3.0}, "kept_back_bonds": {"to": "N", "length_Å": [1.92, 1.937], "ICOHP_eV": [-6.01, -5.67], "ICOBI": [0.703, 0.678]}}, {"atoms": "1 lifted Ga, bonded to 1 Br of the added atoms", "rise_Å": 2.65, "Bader_charge_e": [1.74, 1.84], "change_of_Löwdin_charge_e": 0.08, "back_bonds_an_atom": {"before": 3.0, "kept": 0.0, "broken": 3.0}}], "broken_back_bonds_in_the_cell": 3}, "levels_eV": {"about": "The edges are the highest filled and lowest empty levels on the mesh, from the vacuum over the top face. The whole slab's are often states of its untreated back, so the upper half's take only levels with a third or more of their weight above about the starting slab's middle, and can jump by 1 eV or more as a level crosses that share. They are a thin slab's, which may be surface states, and aren't the bulk's ionisation energy or electron affinity.", "edges": {"r²SCAN+rVV10": {"before": {"whole_slab": [-6.54, -3.9], "upper_half": [-6.54, -3.06]}, "after": {"whole_slab": [-6.67, -4.33], "upper_half": [-6.67, -3.48]}}, "HSE06": {"before": {"whole_slab": [-7.14, -3.73], "upper_half": [-7.14, -2.93]}, "after": {"whole_slab": [-7.27, -4.14], "upper_half": [-7.27, -3.33]}}}, "rise_of_the_vacuum_level_over_the_held_atoms'_potential": {"rev-vdW-DF2": 0.4, "HSE06": 0.42}}, "other_structures": {"others_that_r²SCAN+rVV10_relaxed_to_within_0.01_to_0.2_eV_a_cell": 4, "some_with_other_sites_or_bonds (which needn't be the next lowest)": [{"r²SCAN+rVV10_energy_above_this_one_eV_a_cell": 0.16, "added_atoms": "3 Br bonded to 1 Ga. Broken bonds of the surface's own: 0."}]}, "structure": {"about": "Relaxed in r²SCAN+rVV10, in Cartesian Å, and without its 81 deepest atoms.", "cell": [[11.006, 0.0, 0.0], [-5.503, 9.531, 0.0], [0.0, 0.0, 31.0]], "added": ["Br -1.91 3.45 16.27", "Br 1.95 2.98 13.76", "Br 4.68 7.94 13.74"], "others": ["Ga -1.89 3.33 14.03", "H 4.32 4.55 13.80", "H 4.16 1.73 13.73", "H 1.50 7.02 13.69", "H 6.88 6.88 13.66", "H 6.66 0.60 13.55", "H -0.11 5.11 13.52", "H 6.64 3.91 13.49", "H -1.23 9.05 13.41", "H 8.89 1.06 13.38", "H -2.11 7.58 13.38", "O 7.46 0.16 13.21", "O 9.63 1.72 13.21", "O -1.22 8.07 13.20", "O -3.31 6.64 13.19", "O 1.34 6.21 13.19", "O 4.70 1.14 13.19", "O 5.06 4.53 13.18", "O 7.45 3.42 13.18", "O -0.90 4.64 13.15", "Ga 1.79 6.34 11.42", "Ga 4.60 4.76 11.41", "Ga 4.53 7.93 11.40", "Ga 4.62 1.61 11.40", "Ga -3.64 6.37 11.40", "Ga 7.34 0.03 11.38", "Ga 1.82 3.10 11.38", "Ga -0.89 1.58 11.35", "Ga -0.91 7.93 11.31", "Ga 7.34 3.21 11.29", "Ga -0.89 4.75 11.25", "H -4.30 8.78 11.04", "H 2.80 0.14 11.01", "N 3.64 6.33 10.80", "N 0.89 1.58 10.76", "N 3.68 3.17 10.76", "N 0.92 7.97 10.75", "N 3.66 9.52 10.74", "N 6.43 1.62 10.73", "N 0.95 4.74 10.73", "N 6.43 4.81 10.72", "N -1.82 6.35 10.71", "N 9.16 3.18 10.71", "N 6.35 7.88 10.70", "N 3.75 0.02 10.67"]}, "second_search": {"method": "A random sample of series was searched again, twice as hard and from another seed, with the same DFT.", "lowest_structure_in_r²SCAN+rVV10": "Back bonds broken in the cell, besides those of the atoms that were exchanged: 3. Added atoms that lie beneath a neighbour: 0. Atoms other than H, N, O, S and halogens that lie over 1.2 Å from the starting places that they best match: 1 Ga (up to 4.5 Å; 1 lifted by over 1.5 Å, and at most 2.6). New bonds to the starting surface's terminal groups aren't counted, though those can take part. The starting surface had 1 H₂O more.", "mean_energy_of OH(surface) + HBr(g) → Br(surface) + H₂O(g), eV": {"r²SCAN+rVV10": -0.63, "RPBE": -0.6, "rev-vdW-DF2": -0.58}, "rise_of_the_vacuum_level_eV": {"r²SCAN+rVV10": 0.55, "RPBE": 0.54, "rev-vdW-DF2": 0.5}}, "run_times": ["r²SCAN+rVV10 relaxation of the starting surface in our DFT code, with other functionals' single points (132 atoms): 542 s on 16 vCPUs (AMD EPYC).", "r²SCAN+rVV10 relaxations of a gas in our DFT code, with other functionals' single points, 5 runs (2 to 3 atoms): 29 to 800 s each on 8 vCPUs (AMD EPYC).", "r²SCAN+rVV10 relaxations with the treatment undone, in our DFT code (132 atoms): 587 s on 16 vCPUs (AMD EPYC 9755).", "HSE06 single points in our DFT code, from r²SCAN+rVV10's states (132 atoms): 793 s on 32 vCPUs (AMD EPYC).", "basin hopping on the learned potentials PET-MAD-XS and PET-MAD-S (1.6), 6 runs (129 atoms): 1,490 to 6,897 s each on 16 vCPUs (AMD EPYC, Intel Xeon).", "r²SCAN+rVV10 relaxations of a coverage's candidates in our DFT code, with other functionals' single points, 3 runs (129 atoms): 969 to 4,775 s each on 16 vCPUs (AMD EPYC, Intel Xeon, Intel Xeon 6975P-C).", "relaxations with a learned potential, and not DFT, 2 runs (129 atoms): 3 to 4 s each on one shared H100.", "a look for atoms to remove, on the learned potential PET-MAD-S (1.6): 1 s on 16 vCPUs (Intel Xeon 6975P-C).", "HSE06 single points in our DFT code, from r²SCAN+rVV10's states (129 atoms): 45 s on one H100."]}